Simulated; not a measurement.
{"formula": "K2NaPuO5", "space_group": "Immm", "property": "altermagnetism and spin splitting", "method": {"name": "r²SCAN+U (U = 1 eV on Pu)", "program": "dft", "known_error": "Its classing of a given order agreed with a second analysis for all 137 antiferromagnets in our tests, so it is as sure as the calculated order and structure."}, "notes": ["The values leave out spin–orbit coupling.", "The remaining notes are on the crystal's structure and ground state.", "The moments on plutonium are the spins alone, without the orbital moment, which opposes the spin and is usually as large or larger. The real moments on plutonium, and their order, may be quite different, or they may vanish.", "With spin–orbit coupling a gap in r²SCAN+U is usually too narrow, so it needn't be nearer the real one than the gap without.", "r²SCAN+U can choose the wrong magnetic order, or give one to a crystal that really has none."], "values": {"is_altermagnet": false, "largest_spin_moment_within_a_sphere_μB": 1.13}, "structure": {"cell": {"a": 4.261, "b": 5.858, "c": 12.446}, "sites": [["K", "4i", 0, 0, 0.2797], ["Na", "2b", 0, 0.5, 0.5], ["Pu", "2d", 0.5, 0, 0.5], ["O", "2c", 0.5, 0.5, 0], ["O", "8l", 0, 0.2693, 0.1105]], "relaxed_in": "r²SCAN+U (U = 1 eV on Pu)", "starting_structure": "a calculated one from the Alexandria database"}, "ground_state": {"method": "r²SCAN+U", "program": "dft", "energy_above_hull_meV_per_atom": 80, "magnetic_order": "antiferromagnetic"}, "notes_on_the_results": {"notes": ["In the calculated order, spins are opposed in all of the Pu–Pu pairs at 4.26 Å and in all at 5.86 Å. The real crystal's pattern can be another.", "It isn't an altermagnet, since a translation takes one spin's atoms to the other's, which makes the two spins' bands the same at every k-point. None of the orders that were searched is one."]}}